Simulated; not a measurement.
{"series": "CoCl2* → CoCl* + Cl* on CoSi₂(111)", "what_changes": "the layer that covers the face", "about": "These values are gathered from the members' own records, and the series may have further members that aren't given here. A pair of members is compared in the methods that have both. The methods disagree on it if two put it in opposite orders, each by more than any stated margin, and it's otherwise too close to tell if one is within that margin. Signs are counted likewise. A percentage is null where the mean size is within the margin. Agreement between methods doesn't show that they're right.", "quantities": [{"quantity": "the top above the free molecule, in eV", "methods_and_checks": ["Plane-wave PAW DFT. rev-vdW-DF2 made the structures and vibrations, from starts that learned potentials proposed, and r²SCAN+rVV10, optB88-vdW and RPBE are single points on those structures. optB88-vdW is close kin to rev-vdW-DF2, so their agreement shows little. RPBE has no dispersion, so it binds large fragments too weakly, to the slab and to each other. A star marks what is adsorbed. Energies are electronic, with no zero-point energy unless they say so. PET-MAD ran with D3 dispersion. A covered cell keeps its whole layer, and no barrier to getting through that is counted. Against 15 barriers of small molecules on Ru, Rh, Ir and NiAl, derived from measurements (three are those of functionals that match molecular beams, one of them RPBE), the mean absolute error was 0.41 eV (46% of the mean size) in rev-vdW-DF2, 0.50 (55%) in r²SCAN+rVV10, 0.35 (39%) in optB88-vdW and 0.16 (18%) in RPBE. On average rev-vdW-DF2 put the 7 from the gas 0.56 eV (77%) too low, the 5 splittings on the surface 0.29 eV (31%) too low and the 3 recombinations 0.28 eV (22%) too high. In rev-vdW-DF2, 29 differences between them of over 0.2 eV (0.87 on average) were 58% off, and 86% had the right sign. So rev-vdW-DF2 missed our pass mark (0.2 eV and 25%, with differences under 50% off and 85% right in sign). RPBE met it. Trends between faces are barely tested. No measured case had a halogen, a precursor or a large ligand, or was on Mo or a silicide. That check is of clean faces. Among spectators only two values were checked, water's binding among O on Ru and CO's barrier to burning among O on Rh (with 0.44 of a layer, against the measured 0.5), and the mean absolute error was 0.18 eV (20% of the mean size) in rev-vdW-DF2, 0.33 (37%) in r²SCAN+rVV10, 0.18 (21%) in optB88-vdW and 0.27 (30%) in RPBE. These are too few for a pass."], "members": [{"member": "none", "rev-vdW-DF2": -3.31, "r²SCAN+rVV10": -2.69, "optB88-vdW": -3.11, "RPBE": -2.06}, {"member": "N(CH3)2*, 4 in the cell, or 3.6 a nm²", "note": "Its own record lists doubts. ", "rev-vdW-DF2": -3.02, "r²SCAN+rVV10": -2.26, "optB88-vdW": -2.94, "RPBE": -1.32}, {"member": "CH3*, 6 in the cell, or 5.4 a nm²", "note": "Its own record lists doubts.", "rev-vdW-DF2": -3.43, "r²SCAN+rVV10": -2.78, "optB88-vdW": -3.41, "RPBE": -1.91}, {"member": "Co*, 6 in the cell, or 5.4 a nm²", "note": "Its own record lists doubts.", "rev-vdW-DF2": -3.51, "r²SCAN+rVV10": -3.25, "optB88-vdW": -3.39, "RPBE": -2.4}, {"member": "I*, 7 in the cell, or 6.3 a nm²", "note": "Its own record lists doubts. ", "rev-vdW-DF2": -1.84, "r²SCAN+rVV10": -1.15, "optB88-vdW": -1.55, "RPBE": 0.06}, {"member": "Cl*, 10 in the cell, or 9.0 a nm²", "note": "The saddle's mode hardly changes the reacting Co–Cl distance, so it's mainly another motion, such as a turn, a slide or an approach to the slab. Its own record lists doubts. ", "rev-vdW-DF2": -0.39, "r²SCAN+rVV10": 0.28, "optB88-vdW": -0.25, "RPBE": 1.82}, {"member": "H*, 12 in the cell, or 10.8 a nm²", "rev-vdW-DF2": -2.47, "r²SCAN+rVV10": -1.98, "optB88-vdW": -2.3, "RPBE": -1.12}, {"member": "Si*, 18 in the cell, or 16.1 a nm²", "note": "Its own record lists doubts.", "rev-vdW-DF2": -2.66, "r²SCAN+rVV10": -1.93, "optB88-vdW": -2.52, "RPBE": -1.46}], "agreement": {"margin": 0.05, "all methods but RPBE": {"on_each_member's_sign": {"agree": 7, "disagree": 1}, "on_each_pair's_order": {"agree": 26, "disagree": 0, "too_close_to_tell": 2}}, "all methods": {"on_each_member's_sign": {"agree": 6, "disagree": 2}, "on_each_pair's_order": {"agree": 24, "disagree": 2, "too_close_to_tell": 2}}, "r²SCAN+rVV10 against rev-vdW-DF2": {"on_each_member's_sign": {"agree": 7, "disagree": 1}, "on_each_pair's_order": {"agree": 27, "disagree": 0, "too_close_to_tell": 1}, "mean_difference": 0.609, "mean_absolute_difference_as_percent_of_the_mean_size": 23.6, "mean_absolute_difference_in_changes_between_members_as_percent_of_their_mean_size": 15.1}, "optB88-vdW against rev-vdW-DF2": {"on_each_member's_sign": {"agree": 8, "disagree": 0}, "on_each_pair's_order": {"agree": 27, "disagree": 0, "too_close_to_tell": 1}, "mean_difference": 0.145, "mean_absolute_difference_as_percent_of_the_mean_size": 5.6, "mean_absolute_difference_in_changes_between_members_as_percent_of_their_mean_size": 8.1}, "RPBE against rev-vdW-DF2": {"on_each_member's_sign": {"agree": 6, "disagree": 2}, "on_each_pair's_order": {"agree": 26, "disagree": 2}, "mean_difference": 1.53, "mean_absolute_difference_as_percent_of_the_mean_size": 59.3, "mean_absolute_difference_in_changes_between_members_as_percent_of_their_mean_size": 38.9}}}]}